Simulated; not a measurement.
{"formula": "KCdF3", "space_group": "Pm-3m", "property": "phonon spectrum", "method": {"name": "harmonic phonons by finite displacements in r²SCAN", "program": "Our DFT code for the forces and phonopy 4.13 for the interpolation, with our own scripts for the force constants and sums", "known_error": "In our tests of r²SCAN, 11 of 136 crystals with a measured structure had an imaginary mode, and in 7 crystals whose lowest mode was at 20i to 73i cm⁻¹, VASP's lay within 9 cm⁻¹ of it."}, "notes": ["The force constants are from frozen waves at 14 distinct wavevectors, on a superlattice that is at least 24 Å across.", "The LO–TO splitting is from Born charges and ε∞ found by perturbation theory in our DFT code with r²SCAN.", "The optical frequencies at Γ are without the shift of the longitudinal modes.", "The zone's boundary is listed only where a wave doubles the cell.", "The dispersion's lines are in the reciprocal axes of the conventional cell, and run from Γ up to the wave that doubles the primitive cell. A point with * is interpolated, which is least sure for the lowest branches, and can make a real mode imaginary. At ζ = 0 the longitudinal modes have their shift for that direction.", "A negative frequency is an imaginary one.", "The remaining notes are on the crystal's structure and ground state.", "A real form can lie above another if it is made at high pressure or temperature. DFT can also misrank two forms, as r²SCAN puts rutile above anatase, and hcp Co above bcc.", "The gap of a halide in r²SCAN is typically 25 to 35% too narrow, by our tests."], "caution": "Some of these results are doubtful; see the notes after them.", "values": {"has_imaginary_modes": true, "most_imaginary_frequency_cm-1": -98, "most_imaginary_at": "R", "highest_frequency_cm-1": 526, "optical_frequencies_at_gamma_cm-1": [-21, -21, -21, 48, 48, 48, 129, 129, 129, 444, 444, 444], "highest_longitudinal_frequency_at_gamma_cm-1": 501, "frequencies_at_zone_boundary_cm-1": {"R": [-98, -98, -98, 28, 28, 28, 179, 179, 179, 190, 190, 190, 350, 350, 526], "M": [-97, -33, -33, 45, 78, 83, 83, 123, 123, 185, 207, 207, 350, 442, 502], "X": [15, 15, 27, 27, 69, 94, 94, 103, 103, 111, 142, 229, 443, 443, 467]}, "dispersion_cm-1": {"(ζ, 0, 0)": {"ζ = 0": [-21, -21, 0, 0, 0, 48, 48, 48, 100, 129, 129, 194, 444, 444, 501], "ζ = 1/8*": [-20, -20, 16, 16, 50, 51, 51, 51, 107, 127, 127, 196, 444, 444, 497], "ζ = 1/4": [-12, -12, 25, 25, 59, 64, 64, 86, 121, 121, 125, 204, 443, 443, 486], "ζ = 3/8*": [12, 12, 27, 27, 66, 81, 81, 104, 112, 112, 139, 220, 443, 443, 473], "ζ = 1/2": [15, 15, 27, 27, 69, 94, 94, 103, 103, 111, 142, 229, 443, 443, 467]}, "(ζ, ζ, 0)": {"ζ = 0": [-21, -21, 0, 0, 0, 48, 48, 48, 100, 129, 129, 194, 444, 444, 501], "ζ = 1/8*": [-24, -19, 25, 32, 49, 51, 54, 73, 100, 126, 139, 197, 433, 444, 501], "ζ = 1/4": [-52, -22, 19, 47, 52, 68, 85, 109, 114, 128, 166, 204, 404, 443, 501], "ζ = 3/8*": [-84, -31, 17, 37, 64, 79, 99, 113, 120, 168, 195, 208, 368, 442, 501], "ζ = 1/2": [-97, -33, -33, 45, 78, 83, 83, 123, 123, 185, 207, 207, 350, 442, 502]}, "(ζ, ζ, ζ)": {"ζ = 0": [-21, -21, 0, 0, 0, 48, 48, 48, 100, 129, 129, 194, 444, 444, 501], "ζ = 1/8": [-23, -23, 23, 36, 36, 69, 73, 73, 94, 138, 138, 198, 433, 433, 505], "ζ = 1/4": [-60, -44, -44, 30, 30, 65, 122, 122, 129, 162, 162, 202, 404, 404, 515], "ζ = 3/8": [-88, -81, -81, 27, 27, 41, 162, 162, 162, 183, 183, 198, 368, 368, 523], "ζ = 1/2": [-98, -98, -98, 28, 28, 28, 179, 179, 179, 190, 190, 190, 350, 350, 526]}}, "density_of_states": {"bin_width_cm-1": 40, "percent_of_modes": [12, 12, 11, 13, 8, 6, 0, 0, 1, 4, 6, 2, 6, 1], "percent_imaginary": 15.7}, "mean_frequency_cm-1": null, "zero_point_energy_meV_per_atom": null, "vibrational_entropy_J_per_K_mol_atoms": null, "isochoric_heat_capacity_J_per_K_mol_atoms": null}, "structure": {"cell": {"a": 4.386}, "sites": [["K", "1a", 0, 0, 0], ["Cd", "1b", 0.5, 0.5, 0.5], ["F", "3c", 0, 0.5, 0.5]], "relaxed_in": "r²SCAN", "starting_structure": "a calculated one from the Materials Project"}, "ground_state": {"method": "r²SCAN", "program": "our DFT code", "energy_above_hull_meV_per_atom": 27, "magnetic_order": "none"}, "notes_on_the_results": {"notes": ["There are imaginary modes at 13 of the 14 wavevectors that were calculated. The lowest calculated mode is 98i cm⁻¹ at R. It has 100% of its kinetic energy on F. F moves furthest. So the crystal would distort at 0 K, unless zero-point motion prevents it. Heat can make such a structure stable, which harmonic phonons can't show.", "The sums over the modes don't count as values, since they need every mode to be real. With every imaginary mode, which is 15.7% of all, taken as a real one of the same size, the sums over the zone give a mean frequency of 165 cm⁻¹, a zero-point energy of 30.7 meV per atom, and at 298 K an entropy of 42.8 and a heat capacity of 22.9 J/(K·mol of atoms). The lowest gap in the spectrum runs from 229 to 350 cm⁻¹.", "The remaining notes are on the crystal's structure and ground state.", "The crystal lies 27 meV per atom above another structure of this formula, a measured one (COD 1530090) in space group Pnma."]}, "run_times": {"this_property": ["Our DFT code, r²SCAN single point, 25 runs: from 6 s (5 atoms, 128 k-points) to 29 s (20 atoms, 32 k-points) on 4 vCPUs (AMD EPYC), summing to 8.2 min.", "Our DFT code, r²SCAN single point, 14 runs (40 atoms, 16 k-points): 14 to 19 s each on 16 vCPUs (AMD EPYC), summing to 3.7 min.", "Our DFT code, r²SCAN DFPT permittivity and Born charges with their ground state (5 atoms, 108 k-points, further k-points of its own for the field's response): 12 s on 4 vCPUs (AMD EPYC).", "phonopy, phonon spectrum and thermal properties from given force constants (5 atoms): 2 s on 4 vCPUs (AMD EPYC).", "phonopy, phonon density of states from given force constants (5 atoms): 5 s on 4 vCPUs (AMD EPYC).", "phonopy, phonon dispersion from given force constants (5 atoms): 2 s on 4 vCPUs (AMD EPYC).", "Together these used 94 vCPU-minutes."]}}